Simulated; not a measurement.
{"formula": "Nb6VNi", "space_group": "I4/mmm", "property": "orbital make-up of the electronic states", "method": {"name": "r²SCAN, with Löwdin's projections of the states", "program": "our DFT code", "known_error": "In our tests on 61 crystals, our DFT code and VASP agreed within 0.05 eV on a centre and 1 point on a share nine times in ten, but another choice of orbitals often changes a share by 10 to 60% of itself, and typically moves a centre by 0.1 eV, or by 0.3 for an early metal's d and 0.7 for a metal's p."}, "notes": ["Our DFT code projects the states on free atoms' orbitals, made orthogonal by Löwdin's method, and our own script averages over energy, so counts and shares are approximate.", "A shell's centre is the mean energy of the middle 80% of its filled states, over all its element's atoms, and its marks are the means around their 10% and 90% points. Its count includes its share of the bonds, so a formally empty shell has one too.", "Energies are from the Fermi level, and states are counted down to −12 eV, or −17 for Nb 4d and V 3d. A shell may have gaps between its marks, so its centre is a mean and needn't be a level. Weight in a distant band can pull a mark far out, and the centre too.", "Densities of states are of both spins, and are converged to about 5%, except beside narrow peaks and in dips. Those at the Fermi level are averaged over about 0.1 eV, so beside a steep edge they take in its tail.", "The rest of the states lies in shells that aren't named, such as most elements' outer s, or in no orbital, as between the atoms. Most metals' empty p shells aren't projected on, so their neighbours' counts and shares take in part of that weight.", "The remaining notes are on the crystal's structure and ground state.", "r²SCAN can give a metal moments that are too large, or that the real one lacks, and can choose the wrong order."], "structure": {"cell": {"a": 4.569, "c": 12.72}, "sites": [["Nb", "4e", 0, 0, 0.2452], ["Nb", "8g", 0, 0.5, 0.1199], ["V", "2a", 0, 0, 0], ["Ni", "2b", 0, 0, 0.5]], "relaxed_in": "r²SCAN", "starting_structure": "a calculated one from the Alexandria database"}, "values": {"filled_shells": {"Nb 4d": {"electrons_per_atom": 4.3, "centre_eV": -1.99, "lower_mark_eV": -3.7, "upper_mark_eV": -0.5}, "V 3d": {"electrons_per_atom": 3.9, "centre_eV": -1.38, "lower_mark_eV": -3.2, "upper_mark_eV": -0.3}, "Ni 3d": {"electrons_per_atom": 8.7, "centre_eV": -2.3, "lower_mark_eV": -3.3, "upper_mark_eV": -0.9}}, "states_at_the_fermi_level_per_eV_per_atom": 0.89, "mean_states_per_eV_per_atom_in_ranges_from_the_fermi_level": {"−1.5 to 0 eV": 1.26, "−0.3 to 0 eV": 0.89, "0 to 0.3 eV": 1.01, "0 to 1.5 eV": 0.83}, "shares_at_the_fermi_level_percent": {"Nb 4d": 64, "V 3d": 15, "Ni 3d": 9, "the rest": 13}, "states_at_the_fermi_level_per_eV_per_atom_of_its_element": {"Nb 4d": 0.75, "V 3d": 1.05, "Ni 3d": 0.63}}, "ground_state": {"method": "r²SCAN", "program": "our DFT code", "energy_above_hull_meV_per_atom": 100, "magnetic_order": "antiferromagnetic"}, "notes_on_the_results": {"notes": ["Within 1.5 eV of the Fermi level the density of states, per eV and atom and averaged over about 0.1 eV, is highest (1.66) at −0.85 eV. Within 1.5 eV of the Fermi level it is lowest (0.38) at +0.95 eV."]}, "run_times": {"this_property": ["Our DFT code, r²SCAN single point with density of states (16 atoms, 6×6×6 k-mesh, 1,440-point k-mesh for the density of states, spin-polarised): 93 s on 16 vCPUs (AMD EPYC)."]}}